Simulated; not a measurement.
{"material": "A free film of monoclinic (P2₁/c) Hf0.5Zr0.5O2 with (001) faces, 6 layers of cations thick, in a 2×1 cell, at its crystal's own lattice, bare, doped with 1 × (2 In for Hf and 1 O vacancy) in the cell", "series": ["A free film of Hf0.5Zr0.5O2, 6 layers of cations thick, with 4 in each, at its crystal's own lattice, doped with 1 × (2 In for Hf and 1 O vacancy) in the cell. What changes is the phase and its face.", "A free film of monoclinic (P2₁/c) Hf0.5Zr0.5O2 with (001) faces, 6 layers of cations thick, in a 2×1 cell, at its crystal's own lattice, bare, doped with 1 × (a dopant's neutral group) in the cell. What changes is the dopant.", "A free film of a compound in the phase monoclinic (P2₁/c) with (001) faces, 6 layers of cations thick, in a 2×1 cell, at its crystal's own lattice, bare, doped with 1 × (2 In for the host's cation and 1 O vacancy) in the cell. What changes is the compound."], "method": "Plane-wave PAW DFT in VASP 6.6.1, with static nuclei and a 600 eV cutoff, on a neutral periodic film of Zr12Hf10In2O47 with 14 Å of vacuum and a dipole correction. It was cut from the crystal's r²SCAN+rVV10 structure (indexed on a cell of 5.109, 5.208 and 5.269 Å at 90.0°, 99.2° and 90.0°), with a face of 10.217 × 5.208 Å at 90.0°. Hf and Zr fill alternate planes, which cross the film. Energies are on a 1×2 k-mesh that is shifted off Γ. Levels are on a 1×2 one with Γ, which can miss a band's edge, and so are HSE06's energies, as differences from r²SCAN+rVV10's. One-shot HSE06 is HSE06's energy and levels on r²SCAN+rVV10's orbitals, without self-consistency. There is no vibrational energy, substrate or electrode. The cell has 24 cation sites, 4 in each layer, so the dopants aren't dilute. At each depth the learned potential PET-MAD, with an electrostatic term of ours, searched their sites and surroundings, from the undoped film's r²SCAN+rVV10 structure. The dopants stay in the named layers of cations, or for an anion beside them, and anything that only balances their charge may lie about a layer further. The middle is only 2 layers under a face's, so it isn't the bulk. It is both central layers, which dopants may share, so the sign of the vacuum's step there can depend on which the search took. A dopant may also take a Zr's place, and that Zr then takes a nearby Hf's in its layer. r²SCAN+rVV10 relaxed the lowest few, with every atom free and steps from PET-MAD, and the other functionals' values are single points on the lowest that keeps the phase, or failing that the lowest. For the solution energy the undoped film takes up 2 cations of bixbyite In2O3 and gives off 2 cations of monoclinic HfO2. By our own mark, a doped film keeps its phase if the bonds of the half of its cations that lie furthest from the dopants are, as vectors, within 0.16 Å of the undoped film's on average.", "known_errors": ["r²SCAN+rVV10's segregation energies, against 4 estimated from annealed surfaces (Y in ZrO2 and Al2O3, Ca in MgO and Mg in Al2O3): 143% off on average (our mark is 50%), and 3 are too large in size; 4 of 4 have the right sign. This missed our marks. Their trends across dopants, and the solution energies, are unchecked.", "The crystals' ionisation energies in HSE06, one-shot or self-consistent, against 9 from photoemission on oxides and GaN: 7% off on average (our mark is 10%), and 3 are too large in size; the changes between them are 71% off (mark 50%), and 24 of 27 go the right way. This missed our marks.", "A search with twice the effort, from another seed, found a lower form, by over 0.05 eV a cell, in 3 of 35 of the dopants' depths that keep their phase. The largest gain was 1.05 eV a cell, or 70% of their mean solution energy.", "In PBEsol, Quantum ESPRESSO's energies for each area differ from VASP's by 1.1% on average, in 82 of our bare films.", "On average over the 306 of our bare Hf0.5Zr0.5O2 films that had both, one-shot HSE06 differs from self-consistent HSE06 by 0.2% in the energy for each area, +0.05 eV (+0.6%) in the ionisation energy and +0.13 eV (+2.4%) in the gap.", "A dopant's own empty level may be further off. One-shot gaps are wider than self-consistent ones by 10% in TiO2, 32% in CeO2, and within 5% of them in our other compounds that had both.", "A doped film often has several nearly tied forms, and which is lowest can change the vacuum's step by 1 eV, or as much as its whole size."], "doubts": ["Some of these results are doubtful; see the notes after them."], "thickness_at_the_crystal's_density_nm": 1.56, "segregation_energy_eV_per_In": {"about": "The film's energy with the dopants there, over that with them in its middle.", "in the top layer": {"r²SCAN+rVV10": -0.834, "r²SCAN": -0.826, "PBEsol": -0.871, "LDA": -0.937, "one-shot HSE06": -0.897, "methods_agree_on_the_sign": "yes"}, "in the second layer": {"r²SCAN+rVV10": -0.286, "r²SCAN": -0.339, "PBEsol": -0.386, "LDA": -0.315, "one-shot HSE06": -0.438, "methods_agree_on_the_sign": "yes"}}, "about_the_edges": "Against the vacuum beside each face. The film's own edges are its last filled and first empty levels, wherever in the film they lie.", "the_undoped_film's_own_edges_eV": {"r²SCAN+rVV10": {"top": {"ionisation_energy": 7.33, "electron_affinity": 3.25}, "bottom": {"ionisation_energy": 7.81, "electron_affinity": 3.73}, "gap": 4.08}, "one-shot HSE06": {"top": {"ionisation_energy": 8.1, "electron_affinity": 2.8}, "bottom": {"ionisation_energy": 8.58, "electron_affinity": 3.28}, "gap": 5.3}}, "about_the_sites": "Coordinations are Hoppe's effective ones, with their weighted bond lengths, and charges are Bader's. A vacancy's place is the undoped film's O site that is left over when the others are paired with the doped film's anions. Those often move so that two or more sites share the vacancy, and another of them, a few Å away, could then as well have been given.", "with_the_dopants": {"in the top layer": {"search": "PET-MAD relaxed 806 starts, of which 0 left the phase, and r²SCAN+rVV10 relaxed 3. Of PET-MAD's starts, 10 came from the forms that like dopants or hosts take. The others ended +0.05 and +0.13 eV from this one.", "r²SCAN+rVV10_change_in_the_bonds_far_from_them_A": 0.01, "that_change_in_each_layer_from_the_top_A": [0.61, 0.11, 0.04, 0.01, 0.01, 0.0], "solution_energy_eV_per_In": {"r²SCAN+rVV10": 0.0, "r²SCAN": 0.043, "PBEsol": -0.025, "LDA": -0.12, "one-shot HSE06": 0.002, "methods_agree_on_the_sign": "no"}, "change_from_the_undoped_film_in_the_top's_vacuum_over_the_bottom's_eV": {"r²SCAN+rVV10": -0.06, "r²SCAN": -0.06, "PBEsol": -0.05, "LDA": -0.03}, "the_film's_own_edges_eV": {"r²SCAN+rVV10": {"top": {"ionisation_energy": 7.51, "electron_affinity": 4.26}, "bottom": {"ionisation_energy": 8.04, "electron_affinity": 4.79}, "gap": 3.24}, "one-shot HSE06": {"top": {"ionisation_energy": 8.29, "electron_affinity": 3.94}, "bottom": {"ionisation_energy": 8.82, "electron_affinity": 4.47}, "gap": 4.35}}, "r²SCAN+rVV10_sites": [{"what": "In", "depth_under_the_top_layer_A": 0.19, "coordination": 4.8, "bond_A": 2.107, "bader_charge_e": 1.93}, {"what": "In", "depth_under_the_top_layer_A": 0.08, "distances_to_those_before_A": [3.81], "coordination": 3.8, "bond_A": 2.049, "bader_charge_e": 1.85}, {"what": "O vacancy", "depth_under_the_top_layer_A": -1.12, "distances_to_those_before_A": [2.29, 3.02]}]}, "in the second layer": {"search": "PET-MAD relaxed 827 starts, of which 1 left the phase, and r²SCAN+rVV10 relaxed 7. Of PET-MAD's starts, 31 came from the forms that like dopants or hosts take. The others ended +0.07, +0.23, +0.44, +0.69, +0.73 and +0.75 eV from this one.", "r²SCAN+rVV10_change_in_the_bonds_far_from_them_A": 0.02, "that_change_in_each_layer_from_the_top_A": [0.92, 0.52, 0.11, 0.04, 0.02, 0.01], "solution_energy_eV_per_In": {"r²SCAN+rVV10": 0.548, "r²SCAN": 0.531, "PBEsol": 0.46, "LDA": 0.502, "one-shot HSE06": 0.461, "methods_agree_on_the_sign": "yes"}, "change_from_the_undoped_film_in_the_top's_vacuum_over_the_bottom's_eV": {"r²SCAN+rVV10": -0.04, "r²SCAN": -0.03, "PBEsol": -0.04, "LDA": -0.04}, "the_film's_own_edges_eV": {"r²SCAN+rVV10": {"top": {"ionisation_energy": 7.61, "electron_affinity": 4.28}, "bottom": {"ionisation_energy": 8.12, "electron_affinity": 4.79}, "gap": 3.32}, "one-shot HSE06": {"top": {"ionisation_energy": 8.36, "electron_affinity": 3.94}, "bottom": {"ionisation_energy": 8.87, "electron_affinity": 4.45}, "gap": 4.42}}, "r²SCAN+rVV10_sites": [{"what": "In", "depth_under_the_top_layer_A": 2.17, "coordination": 5.8, "bond_A": 2.209, "bader_charge_e": 2.01}, {"what": "In", "depth_under_the_top_layer_A": 2.44, "distances_to_those_before_A": [4.85], "coordination": 5.3, "bond_A": 2.186, "bader_charge_e": 1.94}, {"what": "O vacancy", "depth_under_the_top_layer_A": -1.01, "distances_to_those_before_A": [4.66, 3.87]}]}, "in the middle": {"search": "PET-MAD relaxed 868 starts, of which 114 left the phase, and r²SCAN+rVV10 relaxed 3. Of PET-MAD's starts, 31 came from the forms that like dopants or hosts take. The others ended +0.06 and +0.06 eV from this one.", "r²SCAN+rVV10_change_in_the_bonds_far_from_them_A": 0.15, "that_change_in_each_layer_from_the_top_A": [0.04, 0.08, 0.24, 0.41, 0.25], "solution_energy_eV_per_In": {"r²SCAN+rVV10": 0.833, "r²SCAN": 0.869, "PBEsol": 0.846, "LDA": 0.817, "one-shot HSE06": 0.899, "methods_agree_on_the_sign": "yes"}, "change_from_the_undoped_film_in_the_top's_vacuum_over_the_bottom's_eV": {"PBEsol": 0.29, "LDA": 0.3}, "the_film's_own_edges_eV": {"r²SCAN+rVV10": {"top": {"ionisation_energy": 7.34, "electron_affinity": 3.99}, "bottom": {"ionisation_energy": 7.5, "electron_affinity": 4.16}, "gap": 3.35}, "one-shot HSE06": {"top": {"ionisation_energy": 8.11, "electron_affinity": 3.62}, "bottom": {"ionisation_energy": 8.27, "electron_affinity": 3.78}, "gap": 4.49}}, "r²SCAN+rVV10_sites": [{"what": "In", "depth_under_the_top_layer_A": 7.89, "coordination": 5.3, "bond_A": 2.144, "bader_charge_e": 1.94}, {"what": "In", "depth_under_the_top_layer_A": 5.29, "distances_to_those_before_A": [3.49], "coordination": 5.4, "bond_A": 2.13, "bader_charge_e": 1.97}, {"what": "O vacancy", "depth_under_the_top_layer_A": 7.23, "distances_to_those_before_A": [2.04, 2.29]}]}}, "r²SCAN+rVV10_structure_with_the_dopants_in_the_top_layer": {"cell_A": [[10.217, 0.0, 0.0], [0.0, 5.208, 0.0], [0.0, 0.0, 29.3]], "fractional_positions": {"O": "0.7061 0.7575 0.7619; 0.5223 0.2450 0.7591; 0.9640 0.1955 0.7543; 0.4280 0.6918 0.7072; 0.9305 0.7058 0.7005; 0.2350 0.2362 0.6879; 0.7338 0.2728 0.6864; 0.1867 0.7298 0.6719; 0.6973 0.7763 0.6705; 0.4919 0.2784 0.6614; 0.9885 0.2664 0.6546; 0.4653 0.8074 0.6151; 0.9682 0.7882 0.6104; 0.2710 0.2484 0.5966; 0.7723 0.2540 0.5935; 0.2334 0.7385 0.5841; 0.7305 0.7452 0.5825; 0.5385 0.2024 0.5672; 0.0441 0.1806 0.5653; 0.5073 0.6927 0.5233; 0.0068 0.6826 0.5223; 0.3149 0.2420 0.5054; 0.8144 0.2414 0.5040; 0.2723 0.7512 0.4954; 0.7741 0.7504 0.4926; 0.5820 0.2953 0.4767; 0.0840 0.2967 0.4764; 0.5565 0.7892 0.4313; 0.0507 0.7949 0.4309; 0.3565 0.2441 0.4159; 0.8557 0.2488 0.4153; 0.3149 0.7354 0.4071; 0.8166 0.7459 0.4020; 0.1199 0.2000 0.3877; 0.6190 0.2202 0.3864; 0.1209 0.7309 0.3364; 0.6178 0.7781 0.3331; 0.8874 0.2544 0.3294; 0.3727 0.1755 0.3273; 0.3771 0.6845 0.3223; 0.8731 0.7597 0.3114; 0.1579 0.2795 0.2951; 0.6519 0.3311 0.2931; 0.1036 0.7791 0.2458; 0.3904 0.8426 0.2413; 0.6706 0.8276 0.2396; 0.8994 0.2773 0.2381", "Zr": "0.8253 0.9866 0.7267; 0.6026 0.5227 0.7235; 0.3393 0.5413 0.6424; 0.8424 0.5402 0.6396; 0.3834 0.9551 0.5520; 0.8855 0.9510 0.5498; 0.4252 0.5376 0.4620; 0.9271 0.5329 0.4600; 0.4676 0.9496 0.3723; 0.9718 0.9548 0.3697; 0.0079 0.5096 0.2767; 0.5336 0.6473 0.2720", "In": "0.3945 0.0684 0.7176; 0.0730 0.4383 0.7140", "Hf": "0.1219 0.0214 0.6286; 0.6226 0.0501 0.6272; 0.1635 0.4496 0.5383; 0.6651 0.4553 0.5370; 0.2058 0.0333 0.4482; 0.7075 0.0432 0.4470; 0.2529 0.4375 0.3583; 0.7392 0.4750 0.3565; 0.2472 0.9270 0.2837; 0.7835 0.0635 0.2740"}}, "notes_on_the_results": {"doubts": ["With the host's own atoms put back, the film with the dopants in the second layer relaxes in PET-MAD to 0.72 eV over the undoped film, so its values probably include a lasting rearrangement of the host.", "With the dopants in the second layer, the O vacancy has ended at or partly at the top face, so the values there include its own segregation."]}, "run_times": ["a crystal's r²SCAN+rVV10 relaxation in VASP, with steps from PET-MAD, 7 runs (12 to 24 atoms): 246 to 776 s each on 16 vCPUs (AMD EPYC, Intel Xeon).", "a search of the faces with the learned potential PET-MAD, 4 runs (36 to 72 atoms): 219 to 600 s each on 16 vCPUs (AMD EPYC, Intel Xeon).", "a film's r²SCAN+rVV10 relaxation in VASP, with steps from PET-MAD, 20 runs (36 to 72 atoms): 715 to 2,433 s each on 16 vCPUs (AMD EPYC, Intel Xeon).", "a search of the dopants' sites with the learned potential PET-MAD, 12 runs (71 atoms): 214 to 491 s each on 32 vCPUs (AMD EPYC, Intel Xeon).", "a search of the dopants' sites with the learned potential PET-MAD, 15 runs (71 atoms): 29 to 109 s each on 8 vCPUs (AMD EPYC, Intel Xeon).", "a film's single points in VASP, in r²SCAN+rVV10, r²SCAN, PBEsol and the LDA, with Bader's charges by critic2, 4 runs (71 to 72 atoms): 1,592 to 2,603 s each on 16 vCPUs (AMD EPYC, Intel Xeon).", "a film's one-shot HSE06 single point in VASP, after one in r²SCAN+rVV10, 4 runs (71 to 72 atoms): 682 to 1,574 s each on 16 vCPUs (AMD EPYC).", "a crystal's single points in VASP, in r²SCAN+rVV10, r²SCAN, PBEsol and the LDA, with Bader's charges by critic2 (24 atoms): 379 s on 8 vCPUs (AMD EPYC).", "a crystal's one-shot HSE06 single point in VASP, after one in r²SCAN+rVV10, 2 runs (24 to 40 atoms): 148 to 1,296 s each on 16 vCPUs (AMD EPYC).", "a crystal's r²SCAN+rVV10 relaxation in VASP, with steps from PET-MAD (40 atoms): 2,114 s on 32 vCPUs (Intel Xeon).", "a crystal's single points in VASP, in r²SCAN+rVV10, r²SCAN, PBEsol and the LDA, with Bader's charges by critic2 (40 atoms): 1,266 s on 32 vCPUs (AMD EPYC).", "a crystal's single points in VASP, in r²SCAN+rVV10, r²SCAN, PBEsol and the LDA, with Bader's charges by critic2 (12 atoms): 176 s on 16 vCPUs (AMD EPYC).", "a crystal's one-shot HSE06 single point in VASP, after one in r²SCAN+rVV10 (12 atoms): 135 s on 8 vCPUs (AMD EPYC)."]}